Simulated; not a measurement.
{"formula": "TlPd2Se3", "space_group": "P-3m1", "property": "refractive index and optical absorption", "method": {"name": "r²SCAN by independent particles, moved to HSE06's gap, without excitons, local fields, phonons or spin–orbit coupling", "program": "dft", "known_error": "In our tests on 54 crystals with direct gaps over 1.2 eV, it missed the refractive index measured below the gap by 3% on average, while Abbe numbers were about a quarter too high, and absorption near the edge was often only half the measured."}, "notes": ["The onsets share the error of HSE06's gap. In our tests on nine compounds of Pd, Pt or Ir without moments, none an oxide, fluoride or chloride, HSE06 missed the measured gap by 0.3 eV on average, either way.", "Coordinates of k are in the reciprocal axes of the conventional cell."], "caution": "Some of these results are doubtful; see the notes after them.", "structure": {"cell": {"a": 7.414, "c": 5.957}, "sites": [["Tl", "2d", "1/3", "2/3", 0.3551], ["Pd", "1a", 0, 0, 0], ["Pd", "3e", 0.5, 0, 0], ["Se", "6i", 0.1694, 0.8306, 0.7853]], "relaxed_in": "r²SCAN", "starting_structure": "a calculated one from the Materials Project"}, "values": {"refractive_index_at_long_wavelengths": 4.59, "electronic_permittivity": 21.1, "refractive_index_at_589_nm": 3.92, "refractive_index_at_589_nm_by_polarisation": {"across c": 4.18, "along c": 3.36}, "birefringence_at_long_wavelengths": 0.024, "birefringence_at_589_nm": 0.826, "abbe_number": null, "onset_of_direct_absorption_at_1_per_μm_eV": 0.67, "onset_above_band_gap_eV": 0.12, "onset_of_direct_absorption_at_10_per_μm_eV": 1.09, "direct_absorption_at_589_nm_per_μm": 59, "efficiency_of_an_ideal_solar_cell_0.5_μm_thick_by_direct_absorption_percent": 16.1}, "ground_state": {"method": "r²SCAN", "program": "dft", "energy_above_hull_meV_per_atom": 0, "magnetic_order": "none"}, "notes_on_the_results": {"notes": ["Every transition is moved up by 0.23 eV, which makes the least direct gap 0.67 eV, as in HSE06. The band gap in HSE06 is 0.55 eV, and without phonons nothing is absorbed between the two.", "The transition across r²SCAN's least direct gap, at a point near k = (0, 0.41, 0.09), is allowed: its Kane energy 2|p|²/m is 1.03 eV, as a mean over polarisations (0.49 across c and 2.1 along c).", "The polarisations' onsets lie close together: their spread, from where one reaches 1 per μm to where all do, is 0.02 eV.", "Up to 8 eV, the mean ε₂, smoothed, has a peak of 27 at 1.6 eV.", "Light of 589 nm lies above the direct gap, so the index there is the real part of a complex one, which we haven't tested and which can change fast with the wavelength. The mean index doesn't rise from 656 nm to 486, where it is 3.76 and 3.21, so it has no Abbe number.", "Sunlight (AM1.5G) offers 64.7 mA/cm² above the band gap of 0.55 eV, of which a film 500 nm thick on a mirror, with no reflection at its front, absorbs 60.8 by direct transitions. With only the radiative loss of a perfect absorber with that gap, a film's efficiency would be 16.1%.", "Spin–orbit coupling, which is left out, narrows the least direct gap by 0.06 eV, and may move the onsets by as much.", "The remaining notes are on the crystal's structure and ground state.", "Without spin–orbit coupling, a narrow gap in r²SCAN of a compound of Sb, Te, Hg or Tl can be too wide as well as too narrow."]}, "run_times": {"this_property": ["HSE06 single point with band energies, 3 runs (12 atoms, 80 k-points): from 56 s (bands at 10 k-points) to 1.9 min (bands at 15 k-points) on 16 vCPUs (AMD EPYC), summing to 4.2 min.", "HSE06 single point (12 atoms, 80 k-points): 70 s on 16 vCPUs (AMD EPYC).", "r²SCAN single point with independent-particle optics, 2 runs (12 atoms, 150 k-points): 31 s (1 k-point for the optics, 36 empty bands) and 19 min (73 empty bands) on 4 vCPUs (AMD EPYC).", "Together these used 2.7 vCPU-hours."]}}